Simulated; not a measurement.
{"formula": "MgNi2Ga", "space_group": "P4/mmm", "property": "Bader charges", "method": {"name": "r²SCAN, with Bader's analysis of the density", "program": "our DFT code", "known_error": "In our tests on over 100 crystals, our DFT code's and VASP's mean charges of an element differed by 0.01 e in the median, and by about 0.3 e at most, in perchlorates, where our DFT code's match a calculation with all the electrons."}, "notes": ["A Bader charge is not an oxidation state: in a salt it's usually smaller, and in an alloy it also counts how the atoms share the space.", "Our own script averages the atoms' charges, and gives any maximum of the density on a bond between two like atoms of a non-metal or metalloid to those atoms.", "Electrons between the atoms, as in an electride, count as an atom's unless the density has a maximum there."], "caution": "The crystal's structure or ground state is in some doubt; see the notes after the results.", "values": {"mean_charges_e": {"Mg": 1.57, "Ni": -0.9, "Ga": 0.24}, "mean_basin_volumes_Å3": {"Mg": 5.4, "Ni": 16.7, "Ga": 12.4}}, "structure": {"cell": {"a": 2.939, "c": 5.936}, "sites": [["Mg", "1a", 0, 0, 0], ["Ni", "2h", 0.5, 0.5, 0.2776], ["Ga", "1b", 0, 0, 0.5]], "relaxed_in": "r²SCAN", "starting_structure": "a calculated one from the Open Quantum Materials Database"}, "ground_state": {"method": "r²SCAN", "program": "our DFT code", "energy_above_hull_meV_per_atom": 61, "magnetic_order": "none"}, "notes_on_the_results": {"notes": ["The remaining notes are on the crystal's structure and ground state.", "Another structure of this formula, one from the Materials Project in space group Fm-3m, lies 19 meV per atom below the crystal."]}, "run_times": {"this_property": ["Our DFT code, r²SCAN single point with Bader charges (4 atoms, 4,046 k-points): 19 s on 4 vCPUs (AMD EPYC)."]}}